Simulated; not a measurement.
{"formula": "LaFePoO6", "space_group": "P-31c", "property": "magnetocrystalline anisotropy and orbital moments", "method": {"name": "r²SCAN with spin–orbit coupling, in the projected form, by second variation", "program": "dft", "known_error": "On insulators with first-row d³ or high-spin d⁵ ions in our tests, it missed the measured anisotropy by up to 0.35 meV per magnetic atom. On eight of those in the DFT code, second variation missed by up to 0.13 meV, which was half of that crystal's measured value, and gave the wrong sign for one with a tiny anisotropy. r²SCAN has no unique form for spins that can tilt. On 60 random magnets with small cells, in the DFT code but with older PAW data and coarser k-meshes, the spin–orbit part in its multicollinear form, which we trust less, differed from the projected form's by a median of 21%, and had the other sign for 6. In the projected form, second variation came within 10% of self-consistent runs for 56 of the 58 of those that had both."}, "notes": ["With so heavy an element, second variation can be a third off a self-consistent result.", "The anisotropy is for 0 K, and includes the dipolar energy. We haven't tested the orbital moments against measurements.", "The remaining notes are on the crystal's structure and ground state.", "Nearly all the compounds of Po from which the hull is built are copies of like elements' compounds, so a missing competing phase is likelier than usual.", "In our tests on oxides, the gap in r²SCAN with a U missed measured ones by 0.5 eV on average, and was about as often too wide as too narrow.", "r²SCAN+U can choose the wrong magnetic order, or give one to a crystal that really has none."], "structure": {"cell": {"a": 5.338, "c": 10.458}, "sites": [["La", "2b", 0, 0, 0], ["Fe", "2c", "1/3", "2/3", 0.25], ["Po", "2d", "2/3", "1/3", 0.25], ["O", "12i", -0.0015, 0.3673, 0.6418]], "relaxed_in": "r²SCAN+U (U = 2.5 eV on Fe)", "starting_structure": "a guess, made by putting other elements into another crystal's structure, with its cell estimated from like compounds, by learned potentials and a fit to DFT's volumes"}, "values": {"anisotropy_constant_MJ_per_m3": 0.1, "anisotropy_energy_meV_per_magnetic_atom": 0.081, "easy_axis": "[0.08 0 1]", "hard_axis": "[120]", "direction_is_clear_of_the_known_error": false, "orbital_moments_μB": {"spins along [0.08 0 1]": {"Fe": 0.015}, "spins along [1 0 −0.02]": {"Fe": 0.014}}}, "ground_state": {"method": "r²SCAN+U", "program": "dft", "energy_above_hull_meV_per_atom": 38, "magnetic_order": "antiferromagnetic"}, "notes_on_the_results": {"notes": ["In the calculated order, spins are opposed in 2/3 of the Fe–Fe pairs at 5.34 Å and in 1/3 at 6.07 Å. The real crystal's pattern can be another.", "Spin–orbit coupling is added to the collinear state by second variation. In r²SCAN the spin moments within atomic spheres are Fe ±3.94, O ±0.10 μB. This calculation leaves out the U, so its moments and gap differ from the ground state's. Without spin–orbit coupling, and on a rough k-mesh, the gap is about 1.2 eV.", "The easiest direction comes out as [0.08 0 1]. Spins along [1 0 −0.02] cost 0.081 meV per magnetic atom more, and along [120], the hardest, 0.134. The barrier between the first two is K = 0.100 MJ/m³. In our tests on insulators semilocal functionals have missed by as much as this K, so which direction is easiest is in some doubt. The order has less symmetry than the crystal, and this is for the domain whose spins are reversed by the shortest step along [110] and kept by that along a.", "In meV per magnetic atom, the energy along [1 0 −0.02] less that along [0.08 0 1] is made of +0.088 from spin–orbit coupling in second variation and −0.008 from the dipolar fields between the atoms (without a sample's shape). Half the change in each element's spin–orbit energy is La +0.000, Fe +0.049, Po +0.024, O +0.013. That splits what two elements cause together equally between them, and would add up to the first part if second order were exact.", "Orbital moments are means over a site's atoms, projected on orthogonalised (Löwdin) atomic orbitals, in second variation, and positive where parallel to the atom's spin.", "The dipolar part is summed over the spin density of the run without spin–orbit coupling. It leaves out each atom's field on itself, taking an atom to be all the points that lie nearest to it. With touching spheres as the atoms, it would be −0.005 meV per magnetic atom, in place of −0.008.", "In its projected form, r²SCAN sees the spin density only along the direction that is being tested, so a tilt of the spins away from that direction has no exchange field.", "The finest k-mesh has 192 points, with a smearing of 0.05 eV. The directions are compared by their free energies at that smearing. The PAW data and the cutoff, of 594 eV, are the defaults of the DFT code."]}, "run_times": {"this_property": ["r²SCAN single point (36 atoms, 24 k-points, spin-polarised): 60 s on 8 vCPUs (Intel Xeon).", "NumPy and SciPy, dipolar sum over the spin density: 34 s on 8 vCPUs (Intel Xeon).", "r²SCAN single point with force-theorem magnetic anisotropy, continued from the converged state, 2 runs (36 atoms, 24 k-points, spin-polarised): 3.0 min and 11 min (192-point k-mesh for the non-self-consistent bands) on 8 vCPUs (Intel Xeon).", "Together these used 2.0 vCPU-hours."]}}